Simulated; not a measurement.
{"formula": "SrSnV2O8", "space_group": "C2/c", "property": "point defect", "of": {"defect": "La on Sr's site"}, "method": {"name": "r²SCAN supercell at one k-point, searched from several starting structures in PBEsol, corrected for its size, and set against HSE06's band edges", "program": "VASP 6.6.1, with our DFT code for the band edges and the permittivity, and pydefect 0.10.1 for the correction"}, "notes": ["Charges from +1 to −1 were calculated, in a supercell of 96 atoms whose images lie 10.3 Å apart. There, at one mean-value k-point, away from Γ, VASP relaxed ten defect structures with PBEsol, and then, with r²SCAN, the best at each charge that the defect held. A relaxation stops, often at its first step in the second functional, once it is predicted to gain under 4 meV more in the first or 8 meV in the second, and that gain is counted. One that runs out of steps may have up to 50 meV left. The size correction (after Kumagai and Oba) uses a static permittivity of 7.3 to 10.4 by axis.", "Only the nearest neighbours are listed, so longer bonds may be left out. In such a compound of V, HSE06's gap may be too wide as well as too narrow, and the levels' depths err with it. The edges' error also passes into the formation energies of charged states, and of those with a shallow or localised carrier.", "The remaining notes are on the crystal's structure and ground state.", "In our tests on thirteen oxides of pentavalent V, the gap in r²SCAN was from 13% narrower than the measured one to 30% wider, and more often wider."], "caution": "Some of these results are doubtful; see the notes after them.", "structure": {"cell": {"a": 16.718, "b": 5.669, "c": 8.583, "beta": 118.91}, "sites": [["Sr", "4e", 0, 0.6724, 0.25], ["Sn", "4c", 0.25, 0.25, 0], ["V", "8f", 0.1404, 0.2327, 0.2611], ["O", "8f", 0.0396, 0.2804, 0.087], ["O", "8f", 0.1375, 0.0408, 0.8557], ["O", "8f", 0.1589, 0.4722, 0.4033], ["O", "8f", 0.2254, 0.2254, 0.2083]], "relaxed_in": "r²SCAN", "starting_structure": "a guess, made by putting other elements into another crystal's structure, and relaxing or resizing it with learned potentials"}, "values": {"host_band_gap_eV": 4.86, "stable_charges": [1, 0], "further_charges_may_be_stable": true, "transition_levels": [{"charges": "+1/0", "above_valence_band_eV": 3.71, "below_conduction_band_eV": 1.15, "kind": "electron localised at the defect"}], "formation_energy_with_fermi_level_at_valence_band_top_eV": {"+1": -2.64, "0": 1.07}, "formation_energy_with_fermi_level_in_mid_gap_eV": -0.21, "growth_for_these_energies": {"favours_the_defect": "most", "chemical_potentials_from_elements_at_0_K_eV": {"La": -8.22, "Sr": -6.08}, "in_equilibrium_with": ["solid SnO₂ from the Materials Project", "solid LaVO₄ from the Materials Project", "solid SrV₄O₁₀ from the Materials Project"]}, "unpaired_electrons": {"+1": 0, "0": 1}, "capture_of_a_carrier": {"charge_before": 0, "captures": "hole", "zero_phonon_line_eV": 3.71, "relaxation_energy_eV": 1.01, "mean_phonon_energy_meV": 80, "huang_rhys_factor": 12.7, "classical_barrier_to_nonradiative_capture_eV": 1.8, "emission_peak_if_radiative_eV": 2.7, "emission_width_at_300_K_eV": 0.7}}, "ground_state": {"method": "r²SCAN", "program": "our DFT code", "energy_above_hull_meV_per_atom": 0, "magnetic_order": "none"}, "notes_on_the_results": {"notes": ["Aligned by the mean electrostatic potential, HSE06's valence-band top lies 0.72 eV below r²SCAN's, and its conduction-band bottom 0.49 eV above r²SCAN's, whose gap is 3.65 eV with the supercell's settings. These values leave out spin–orbit coupling, which hardly changes the ground state's gap. Unless it is said below, a deep level stays put while those edges move, so its depth changes by that edge's shift.", "At the level (+1/0) the electron is localised on a single V (one with 4 O neighbours). Its energy is taken from the orbital that it fills, in the distorted cell with that orbital empty, since r²SCAN would spread it out, and moves with the conduction-band bottom from r²SCAN to HSE06. It isn't known whether the defect can turn negative, since no starting structure put a second electron into the first one's distortion.", "At a charge of +1, it has 8 O at 2.52 to 2.65 Å, where Sr had 8 O at 2.59 to 2.87 Å. At a charge of 0 the defect has the localised electron. 77% of its orbital is on one V. The V's 4 bonds to O, of 1.68 to 1.77 Å, lengthen by 0.06 Å.", "At a charge of 0 the defect can capture a hole from the valence-band top, which frees 3.71 eV. The atoms then move, by 2.6 amu^½ Å in mass-weighted distance, and give 1.01 eV to phonons, so the emission peaks at 2.70 eV. Of that relaxation, 0.27 eV is the correction for the cell's size, mostly for the ions' polarisation beyond it. The motion and its forces are only those within the cell. By the forces that set off that motion, the phonons' mean energy is 80 meV, and so the Huang–Rhys factor is 13. That makes the band 0.67 eV wide at half its height in the cold, and 0.70 eV at 300 K. The two states' parabolas cross 1.8 eV up, which is the classical barrier to capture without light. Any error in HSE06's gap passes into these energies. Stiff modes rule the phonons' mean energy, so the Huang–Rhys factor is a lower bound. The hole is taken from its band's edge, though by this method it first traps itself in this crystal, by 0.51 eV, which would lower the zero-phonon line by as much. In our tests in GaN, this method's emission peaks were 0.15 to 0.9 eV too low.", "Where La has a partly filled d or f shell, its levels are less sure, since r²SCAN misplaces such a shell. At a charge of −1 the extra electrons spread widely from each of the search's usual starting structures that settled in PBEsol, whose conduction band lies too low. A DX centre isn't ruled out.", "By this method an electron also traps itself in the perfect crystal, by 0.58 eV, so no more than the rest of its depth binds it to the defect.", "O₂ is taken as no richer than at 1000 K and 1 bar, and all else is at 0 K. With the Fermi level less than 2.64 eV above the valence-band top its energy is below zero, so it would form until it had pushed the Fermi level back."], "on_the_method": {"known_error": "Twenty donors' levels were 0.15 eV from measured ones on average, but the seven deeper than 0.1 eV were 0.4 off and the worst 1.4; formation energies were 0.5 eV off for Schottky and Frenkel pairs, nearly all in halides, and a like calculation of neutral oxygen vacancies was 0.8 eV off."}}, "run_times": {"this_property": ["Our DFT code, HSE06 single point with band energies (24 atoms, 16 k-points, bands at 2 k-points): 61 s on 16 vCPUs (Intel Xeon).", "Our DFT code, r²SCAN single point with band energies (24 atoms, 60 k-points, bands at 4 k-points): 9 s on 16 vCPUs (Intel Xeon).", "Our DFT code, r²SCAN DFPT Γ-point phonons, permittivity and Born charges with their ground state (24 atoms, 24 k-points, further k-points of its own for the field's response): 54 s on 16 vCPUs (Intel Xeon).", "pydefect, finite-size charge corrections, 18 runs: 2 to 5 s each on 4 vCPUs (AMD EPYC), summing to 54 s.", "Its runs, timed or not, include those on the perfect crystal, and any on an element, but not those behind its hull of competing phases."]}}